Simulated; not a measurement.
{"formula": "AgBS2", "space_group": "I-42d", "property": "Raman spectrum", "method": {"name": "harmonic modes at Γ, from force constants, Born charges and Raman tensors by perturbation theory in r²SCAN, with Placzek's formula for a powder's areas at 532 nm and 300 K, off resonance", "program": "The DFT code, with our own scripts for the modes, their symmetries and their areas", "known_error": "In our tests on 40 insulators, half of 110 measured Raman lines were met within 1.4%, and nine in ten within 7%; the line of largest area was the one that is measured strongest in 8 of 10 crystals (whose spectra we took from memory), and no efficiency was set against a measured one."}, "notes": ["Strongest means of largest area. Widths aren't calculated, and a narrow line may stand taller.", "Only a few kinds of bond are examined in naming a mode's motion, so it may also stretch others.", "Stability away from Γ wasn't calculated.", "The remaining notes are on the crystal's structure and ground state.", "r²SCAN puts Cu's and Ag's filled d levels too high, so such a compound's gap is typically 0.6 to 1.1 eV too narrow, and can close."], "caution": "Some of these results are doubtful; see the notes after them.", "values": {"lines_allowed_by_symmetry": 13, "strongest_line_cm-1": 352, "strongest_line_percent_of_area": 22, "strongest_line_efficiency_1e-9_per_cm_per_sr": 220, "total_efficiency_1e-9_per_cm_per_sr": 1000, "lines": [{"frequency_cm-1": 44, "symmetry": "E", "area_percent_of_strongest": null, "kinetic_energy_and_motion": "Ag 84%, S 15%"}, {"frequency_cm-1": 65, "symmetry": "B1", "area_percent_of_strongest": 11, "kinetic_energy_and_motion": "Ag 99%"}, {"frequency_cm-1": 106, "symmetry": "B2", "area_percent_of_strongest": 67, "kinetic_energy_and_motion": "S 47%, Ag 40%"}, {"frequency_cm-1": 144, "symmetry": "E", "area_percent_of_strongest": 68, "kinetic_energy_and_motion": "S 49%, Ag 41%"}, {"frequency_cm-1": 231, "symmetry": "E", "area_percent_of_strongest": "<1", "kinetic_energy_and_motion": "S 85%"}, {"frequency_cm-1": 313, "symmetry": "B2", "area_percent_of_strongest": 10, "kinetic_energy_and_motion": "S 83%, B 16%"}, {"frequency_cm-1": 337, "symmetry": "A1", "area_percent_of_strongest": 70, "kinetic_energy_and_motion": "S 100%"}, {"frequency_cm-1": 352, "symmetry": "E", "area_percent_of_strongest": 100, "kinetic_energy_and_motion": "S 83%, B 16%"}, {"frequency_cm-1": 375, "symmetry": "B1", "area_percent_of_strongest": 26, "kinetic_energy_and_motion": "S 96%"}, {"frequency_cm-1": 515, "symmetry": "B2", "area_percent_of_strongest": 7, "kinetic_energy_and_motion": "B 66%, S 34%; stretches B–S"}, {"frequency_cm-1": 547, "symmetry": "E", "area_percent_of_strongest": 61, "kinetic_energy_and_motion": "B 80%, S 20%; stretches B–S"}, {"frequency_cm-1": 587, "symmetry": "B1", "area_percent_of_strongest": 26, "kinetic_energy_and_motion": "B 97%; stretches B–S"}, {"frequency_cm-1": 647, "symmetry": "E", "area_percent_of_strongest": 4, "kinetic_energy_and_motion": "B 87%; stretches B–S"}], "optical_modes_by_where_symmetry_allows_them": {"Raman": "A1 + 3B1", "Raman and infrared": "3B2 + 6E", "neither Raman nor infrared": "2A2"}, "mean_electronic_permittivity": 7.04}, "structure": {"cell": {"a": 5.499, "c": 8.539}, "sites": [["Ag", "4a", 0, 0, 0], ["B", "4b", 0, 0, 0.5], ["S", "8d", 0.3397, 0.25, 0.125]], "relaxed_in": "r²SCAN", "starting_structure": "a calculated one from the Alexandria database"}, "ground_state": {"method": "r²SCAN", "program": "dft", "energy_above_hull_meV_per_atom": 44, "magnetic_order": "none"}, "notes_on_the_results": {"notes": ["Its lines under 50 cm⁻¹ aren't counted among the strongest, in the shares or in the efficiencies. They lie close to the laser's own line, and their areas go nearly as the inverse square of an unsure frequency. As calculated, and in percent of the strongest line above 50 cm⁻¹, the area is 316 at 44 cm⁻¹.", "The line at 337 cm⁻¹ is 70% as strong as the strongest, so the calculation's error could make them change places.", "With a least direct gap of only 2.52 eV in r²SCAN, the Raman strengths are rough, and in our test a gap of 1.2 eV gave ZnO the wrong strongest line. They grow fast as a gap narrows, so any error in the gap shows in them, and a laser of 2.33 eV that is near the real gap, or above it, gives other strengths, by resonance.", "Polar modes are given at their transverse frequencies, with only the Raman area that is scattered within about 15 cm⁻¹ of those. Their longitudinal and oblique waves scatter at other frequencies, up to 681 cm⁻¹, and are left out of the lines, the total and the shares.", "The remaining notes are on the crystal's structure and ground state.", "The crystal lies 44 meV per atom above another structure of this formula, one built by analogy with a form of NaBS₂, in space group R3c."]}, "run_times": {"this_property": ["r²SCAN DFPT Γ-point phonons, permittivity and Born charges with their ground state (8 atoms, 5×5×5 k-mesh, further k-points of its own for the field's response): 11 s on 16 vCPUs (AMD EPYC).", "r²SCAN DFPT Raman tensors and χ⁽²⁾ with their ground state (8 atoms, 5×5×5 k-mesh, further k-points of its own for the field's response): 35 s on 16 vCPUs (Intel Xeon).", "Together these used 12 vCPU-minutes."]}}